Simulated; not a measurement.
{"formula": "K2CuBr4", "space_group": "P4/mmm", "property": "refractive index and optical absorption", "method": {"name": "r²SCAN+rVV10 by independent particles, moved to HSE06's gap, without excitons, local fields, phonons or spin–orbit coupling", "program": "dft", "known_error": "We have no test on magnets, and in our tests on 54 other crystals with direct gaps over 1.2 eV, it missed the refractive index measured below the gap by 3% on average."}, "notes": ["The onsets share the error of HSE06's gap. In our tests on 44 magnetic insulators of 3d metals, HSE06 missed the measured gap, mostly an edge of absorption, by 0.7 eV on average, and was usually too wide.", "The remaining notes are on the crystal's structure and ground state.", "A non-collinear magnetic order, of which none was calculated, may be lower.", "Without a U, the gap in r²SCAN+rVV10 of a compound with moments on an open d shell can be several times too narrow.", "r²SCAN+rVV10 can choose the wrong magnetic order, or give one to a crystal that really has none."], "caution": "Some of these results are doubtful; see the notes after them.", "values": {"refractive_index_at_long_wavelengths": 1.84, "electronic_permittivity": 3.38, "refractive_index_at_589_nm": 2.29, "refractive_index_at_589_nm_by_polarisation": {"across c": 2.55, "along c": 1.65}, "birefringence_at_long_wavelengths": 0.325, "birefringence_at_589_nm": 0.903, "abbe_number": null, "onset_of_direct_absorption_at_1_per_μm_eV": 2.24, "onset_above_band_gap_eV": 0.06, "onset_of_direct_absorption_at_10_per_μm_eV": 2.25, "direct_absorption_at_589_nm_per_μm": 0, "efficiency_of_an_ideal_solar_cell_0.5_μm_thick_by_direct_absorption_percent": 14.2}, "structure": {"cell": {"a": 7.399, "c": 4.19}, "sites": [["K", "2e", 0, 0.5, 0.5], ["Cu", "1a", 0, 0, 0], ["Br", "4j", 0.2316, 0.2316, 0]], "relaxed_in": "r²SCAN+rVV10", "starting_structure": "a calculated one, made by putting other elements into a structure from the Materials Project or the Crystallography Open Database and relaxing it with the learned potential PET-OMat"}, "ground_state": {"method": "r²SCAN+rVV10", "program": "dft", "energy_above_hull_meV_per_atom": 20, "magnetic_order": "antiferromagnetic"}, "notes_on_the_results": {"notes": ["Every transition is moved up by 1.25 eV, which makes the least direct gap 2.24 eV, as in HSE06. The band gap in HSE06 is 2.18 eV, and without phonons nothing is absorbed between the two.", "The transition across r²SCAN+rVV10's least direct gap is forbidden or nearly so: its Kane energy 2|p|²/m is under 0.01 eV. The first transition at that point whose mean Kane energy is 1 eV or more lies 2.51 eV higher. But absorption is strong just above that gap, so the transition across the least direct gap doesn't describe the edge.", "Up to 9 eV, the mean ε₂, smoothed by 0.1 eV, has peaks of 4.2 at 2.3 eV, 2.7 at 3.2 eV, 2.9 at 4.9 eV and 1.7 at 7.2 eV.", "The mean index doesn't rise from 656 nm to 486, where it is 2.06 and 1.37, so it has no Abbe number.", "Sunlight (AM1.5G) offers 10.9 mA/cm² above the band gap of 2.18 eV, of which a film 500 nm thick on a mirror, with no reflection at its front, absorbs 8.2 by direct transitions. With only the radiative loss of a perfect absorber with that gap, a film's efficiency would be 14.2%. That is as uncertain as the absorption near the edge.", "The shift exceeds the gap that it corrects, so the strength of the absorption near the edge is uncertain. Where that absorption is strong, the index is uncertain too, even at long wavelengths. In a magnet one shift for all transitions is crude, and those within an ion's own shell, which colour many such crystals, are missing.", "The remaining notes are on the crystal's structure and ground state.", "Learned potentials relaxed some other structures of this formula and put them higher, and DFT didn't calculate them, so one may still be lower."]}, "run_times": {"this_property": ["HSE06 single point with band energies (14 atoms, 3×3×3 k-mesh, bands at 4 k-points, spin-polarised): 32 s on 16 vCPUs (AMD EPYC).", "r²SCAN+rVV10 single point with independent-particle optics (14 atoms, 96 k-points, 48-point k-mesh for the optics, 145 bands, k·p interpolation between the k-points, spin-polarised): 35 s on 16 vCPUs (Intel Xeon).", "r²SCAN+rVV10 single point with independent-particle optics (14 atoms, 96 k-points, 1 k-point for the optics, 24 empty bands, spin-polarised): 19 s on 16 vCPUs (AMD EPYC).", "Together these used 23 vCPU-minutes."]}}